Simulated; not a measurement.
{"formula": "La3Ni9Si2", "space_group": "Immm", "property": "optical response and colour of a metal", "method": {"name": "r²SCAN", "program": "dft", "known_error": "In our tests on 21 metals, its reflectance near 633 nm missed the measured one by 4 percentage points in the median, but by 19 to 28 in copper, TiN and AuAl₂, and in an earlier test by 38 in VN."}, "notes": ["The spectrum is that of independent particles, without local fields or spin–orbit coupling. The free electrons' damping isn't calculated, but taken as 0.1 eV. The transitions between bands are smeared by 0.1 eV, and their lifetimes, which would smooth peaks and dips, are left out.", "A reflectance is a flat surface's at normal incidence, and the colour is that of its mirror reflection in daylight. They and ε are means over polarisations. The film is free-standing and has that mean ε, and the sunlight is AM1.5G. The sphere is far smaller than the wavelength, and a value for a range is a mean over photon energy.", "r²SCAN misplaces the f levels of La, so the transitions from or to them are unreliable.", "The lowest plasmon is taken as the first energy at which ε₁ rises through zero with an ε₂ under 2, or under 5 if that zero is sharp. The strongest peak of energy loss can lie far higher. Over 8 eV ε₁ often grazes zero, so the plasmon can be many eV wide, and another zero could have counted. Its energy hasn't been tested against measurement."], "values": {"unscreened_plasma_energy_of_free_electrons_eV": 2.89, "least_unscreened_plasma_energy_over_polarisations_eV": 1.8, "polarisation_of_plasmon_and_onset": "along a", "lowest_plasmon_eV": 12.6, "interband_onset_eV": null, "reflectance_percent": {"450 nm": 51, "550 nm": 58, "633 nm": 59, "650 nm": 59}, "permittivity_at_633_nm": {"ε1": -2.9, "ε2": 22}, "interband_ε2": {"0.5 eV": 64, "0.75 eV": 49, "1 eV": 43, "1.25 eV": 35, "1.5 eV": 31, "2 eV": 22, "3 eV": 12, "5 eV": 6.7}, "plasmonic_quality_−ε1/ε2_at_633_nm": 0.13, "colour_CIELAB": {"L*": 80, "a*": -1, "b*": 5, "C*": 6}, "sunlight_absorbed_by_an_opaque_piece_percent": 40, "daylight_through_a_10_nm_film_percent": 23, "width_of_hyperbolic_range_eV": 0.0, "absorption_of_a_small_sphere_in_water_um2_per_um3": {"400 to 700 nm": 17, "700 to 1350 nm": 4.3}, "mean_interband_ε2_from_800_to_2500_nm": 43}, "structure": {"cell": {"a": 3.905, "b": 9.665, "c": 11.907}, "sites": [["La", "2a", 0, 0, 0], ["La", "4i", 0, 0, 0.3056], ["Ni", "2d", 0.5, 0, 0.5], ["Ni", "8l", 0, 0.2817, 0.1031], ["Ni", "8l", 0, 0.3004, 0.3065], ["Si", "4h", 0, 0.2297, 0.5]], "relaxed_in": "r²SCAN", "starting_structure": "a calculated one from the Alexandria database"}, "ground_state": {"method": "r²SCAN", "program": "dft", "energy_above_hull_meV_per_atom": 94, "magnetic_order": "none"}, "notes_on_the_results": {"notes": ["The free electrons' plasma energy is 2.89 eV (3.5 along a, 1.8 along b and 3.0 along c). The plasmon is given for light polarised along a, where the crystal conducts best. That polarisation's ε₁ first rises through zero at 0.49 eV, but with an ε₂ of 85 that is too damped to count as a plasmon. The lowest zero that is sharp, or has little loss, is the plasmon at 12.60 eV.", "For light polarised along a, the ε₂ of the transitions between bands is already over 1 at 0.3 eV, the lowest energy that is looked at, so no onset is given. A clear window, in which it stays under 1 just above the plasmon, is looked for only where the plasmon lies under 5 eV.", "At 633 nm, by axis, ε is −6.7 + 20i along a, 2.0 + 28i along b and −4.0 + 19i along c. Depending on the polarisation, it reflects 61% along a, 58% along b and 57% along c, a contrast of 4 points.", "The absorption of a small sphere of it in water has no strong, clear peak between 0.5 and 5 eV, but rises to 79 μm² per μm³ by 5 eV. The sphere's plasmon needs ε₁ near −3.5 and a small ε₂.", "From 0.3 eV, the lowest energy that is looked at, to 2.02 eV, ε₁ is negative for one polarisation and positive for another. But to count as hyperbolic it has to be larger in size than ε₂ in both, and no such range is 0.05 eV wide. Within that stretch it comes nearest at 0.56 eV, where ε is 1.5 + 83i along a, 16 + 48i along b and −21 + 64i along c."]}, "run_times": {"this_property": ["r²SCAN single point with independent-particle optics (14 atoms, 288 k-points, 144-point k-mesh for the optics, 253 bands, k·p interpolation between the k-points): 7.4 min on 4 vCPUs (Intel Xeon)."]}}